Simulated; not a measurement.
{"formula": "CaYGa", "space_group": "Cmcm", "property": "relaxed structure and formation energy", "method": {"name": "r²SCAN", "program": "dft", "known_error": "On alloys and other crystals with few anions or none in our tests, it missed measured formation enthalpies by 0.05 eV per atom and volumes by 1.5% on average. Its competing phases and elements may have used any of our builds. Put on one zero, their energies agreed within 0.13 meV per atom in nine of ten, but about one magnetic run in fifty ended in another state."}, "notes": ["A learned potential took the relaxation's first steps, and DFT finished it. No distortion of lower symmetry was looked for, except any that an order of spins or orbitals brings, so the crystal may be unstable against one.", "The hull is built from a list of measured and predicted phases of these elements, in the same method. Most of those were relaxed by a learned potential and then loosely by DFT, which in a few left the potential's cell as it was.", "In our tests the cohesive energies of 22 transition metals missed by 0.4 eV per atom on average, and a compound carries its elements' errors in proportion.", "The states at the Fermi level are averaged over about 0.1 eV.", "The formation energy is relative to fcc Ca, hcp Y (ferromagnetic in r²SCAN, unlike the real metal; the moments lower that metal by about 40 meV per Y atom) and α-Ga."], "caution": "Some of these results are doubtful; see the notes after them.", "values": {"formation_energy_eV_per_atom": -0.453, "energy_above_hull_meV_per_atom": 56, "cohesive_energy_eV_per_atom": 3.47, "band_gap_eV": 0.0, "states_at_fermi_level_per_eV_per_atom": 0.64, "unenhanced_sommerfeld_coefficient_mJ_per_K2_per_mol_of_atoms": 1.52, "density_g_per_cm3": 3.64, "volume_Å3_per_atom": 30.17, "magnetic_order": "ferromagnetic", "kind_of_order_is_decided_in_this_method": false, "net_moment_μB_per_formula_unit": 0.21, "dimensions_of_bonding": 3, "is_polar": false, "nearest_neighbours_Å": {"Ga–Ga": 2.6, "Y–Ga": 3.04, "Ca–Ga": 3.13}, "neighbours": {"Ca": "1 Ga at 3.13 Å, 4 Y at 3.84 Å and 4 Ca at 3.86 Å", "Y": "6 Ga (4 at 3.04 and 2 at 3.15 Å), 2 Y at 3.62 Å and 4 Ca at 3.84 Å", "Ga": "2 Ga at 2.60 Å (103° apart), 6 Y (4 at 3.04 and 2 at 3.15 Å) and 1 Ca at 3.13 Å"}, "lowest_mixture_of_other_formulas": [{"formula": "YGa", "space_group": "Cmcm", "share_of_atoms": 0.667, "formation_energy_eV_per_atom": -0.764, "structure_is_from": "the Materials Project"}, {"formula": "Ca", "share_of_atoms": 0.333}], "energy_above_that_mixture_meV_per_atom": 56}, "structure": {"cell": {"a": 4.298, "b": 20.719, "c": 4.066}, "sites": [["Ca", "4c", 0, 0.19, 0.25], ["Y", "4c", 0, 0.4278, 0.25], ["Ga", "4c", 0, 0.0391, 0.25]], "relaxed_in": "r²SCAN", "before_relaxation": {"source": "a calculated one from the Alexandria database", "space_group": "Cmcm", "cell": {"a": 4.26, "b": 20.794, "c": 4.104}, "sites": [["Ca", "4c", 0, 0.1904, 0.25], ["Y", "4c", 0, 0.4273, 0.25], ["Ga", "4c", 0, 0.0395, 0.25]]}}, "notes_on_the_results": {"notes": ["Another structure of this formula, one from Alexandria in space group Pnma, lies 35 meV per atom below the crystal. That structure has a formation energy of −0.488 eV per atom and 27.0 Å³ per atom, and is listed with 12 atoms in its primitive cell. On its own mesh of k-points, that structure's gap is zero in r²SCAN.", "The magnetic order is undecided, since a rougher run with opposed spins, which are slight within the atomic spheres, ended near or below parallel spins and wasn't followed up. DFT often gives a metal weak moments that the real one lacks, so this one's may not be real."]}, "run_times": {"relaxation_and_ground_state": ["The learned potential PET-MAD, first guess at the structure, which DFT may not use (6 atoms): 11 s on 4 vCPUs (AMD EPYC).", "r²SCAN single point, 11 runs: from 10 s (6 atoms, 243 k-points, light settings) to 1.8 min (6 atoms, 480 k-points, spin-polarised) on 4 vCPUs (Intel Xeon), summing to 8.7 min.", "r²SCAN single point, 3 runs (12 atoms, spin-polarised, light settings): from 13 s to 35 s (both of those: 100 k-points) on 16 vCPUs (Intel Xeon), summing to 81 s.", "r²SCAN relaxation, 4 runs (6 atoms): from 12 s (243 k-points, 5 steps) to 44 s (480 k-points, spin-polarised, 4 steps) on 16 vCPUs (Intel Xeon), summing to 97 s.", "r²SCAN single point with band energies (6 atoms, 480 k-points, bands at 238 k-points, spin-polarised): 44 s on 16 vCPUs (Intel Xeon).", "Together these used 95 vCPU-minutes."]}}